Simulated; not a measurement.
{"formula": "Gd2NiO4", "space_group": "I4/mmm", "property": "magnetic ground state among collinear orders", "method": {"name": "r²SCAN+U (U = 2.4 eV on Ni)", "program": "dft", "known_error": "On oxides and halides with a U in our tests, it told rightly whether a magnet has a net moment or is an antiferromagnet in 158 of 184, missed measured ordered moments by 0.3 μB on average, and gave an order to 10 of 11 that really have none. Its competing phases and elements may have used one too. Put on one zero, their energies agreed within 0.13 meV per atom in nine of ten, but about one magnetic run in fifty ended in another state."}, "notes": ["The moments are spins alone, and a site's is that within a sphere whose radius is about 0.4 of its atom's shortest bond.", "A label such as O2 counts that element's sites, in the structure's order.", "In our tests on oxides, the gap in r²SCAN with a U missed measured ones by 0.5 eV on average, and was about as often too wide as too narrow."], "caution": "Some of these results are doubtful; see the notes after them.", "values": {"magnetic_order": "antiferromagnetic", "kind_of_order_is_decided_in_this_method": true, "net_moment_μB_per_formula_unit": 0.0, "site_moments_μB": {"Gd": [6.83, -6.83], "Ni": [1.58, -1.58], "O2": [0.04, -0.04]}, "list_of_orders": [{"order": "the ground state's order (spins opposed in all of the Ni–Ni pairs at 3.81 Å, half at 6.54 Å, none of the Gd–Gd pairs at 3.23 Å and none of the Gd–Ni pairs at 4.34 Å)", "energy_meV_per_magnetic_atom": -58}, {"order": "spins opposed in all of the Ni–Ni pairs at 3.81 Å, half at 6.54 Å, all of the Gd–Gd pairs at 3.23 Å and half of the Gd–Ni pairs at 4.34 Å", "energy_meV_per_magnetic_atom": -55}, {"order": "spins opposed in all of the Ni–Ni pairs at 3.81 Å, half at 6.54 Å, none of the Gd–Gd pairs at 3.23 Å and all of the Gd–Ni pairs at 4.34 Å", "energy_meV_per_magnetic_atom": -53}, {"order": "Gd opposed to Ni (spins opposed in none of the Ni–Ni pairs at 3.81 Å, none at 6.54 Å, none of the Gd–Gd pairs at 3.23 Å and all of the Gd–Ni pairs at 4.34 Å)", "energy_meV_per_magnetic_atom": 0.0}, {"order": "parallel spins", "energy_meV_per_magnetic_atom": 0}]}, "structure": {"cell": {"a": 3.799, "c": 11.915}, "sites": [["Gd", "4e", 0, 0, 0.3645], ["Ni", "2a", 0, 0, 0], ["O", "4c", 0, 0.5, 0], ["O", "4e", 0, 0, 0.1804]], "relaxed_in": "r²SCAN+U (U = 2.4 eV on Ni)", "starting_structure": "a calculated one from the Alexandria database"}, "ground_state": {"method": "r²SCAN+U", "program": "dft", "energy_above_hull_meV_per_atom": 144}, "notes_on_the_results": {"notes": ["By their coarse meshes of k-points, the list's energies can be several meV off.", "Another structure of this formula, one built by analogy in space group Cmce, lies 51 meV per atom below the crystal.", "Ni spins are opposed in all of the Ni–Ni pairs at 3.80 Å and in none at 5.37 Å. Gd spins are parallel out to 3.23 Å, and opposed in all of the Gd–Gd pairs at 3.80 Å and in half at 3.83 Å. The spins form alternating (110) layers, 2.7 Å apart. The pairs of Ni spins that O bridges at over 140° are Ni–O–Ni at 3.80 Å (180°), all opposed.", "This is the lowest state found from ten collinear starts. The list's distances and energies, per Gd or Ni atom, are from rougher runs with fewer k-points, on the structure relaxed from parallel spins. With the two compared states relaxed and with the full k-points, this state lies 58 meV per Gd or Ni atom below parallel spins. The list leaves out further states, from −33 up. In the list, the state at 0 is a metal."]}}